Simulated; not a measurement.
{"formula": "Tl2ICl", "space_group": "R3m", "property": "refractive index and optical absorption", "method": {"name": "r²SCAN with spin–orbit coupling, by independent particles, with the shift that would give HSE06's gap without the coupling, and without excitons, local fields or phonons", "program": "dft", "known_error": "In our tests it missed 15 measured gaps of compounds of Tl, Pb or Bi by 0.4 eV on average, mostly too low, and eight refractive indices were 4% too high."}, "notes": ["Each transition is smeared by 0.1 eV, which limits how well an onset is placed.", "In our tests on five halides of Tl or Pb, HSE06's gap with the coupling was 0.4 to 1.0 eV narrower than the measured one.", "The remaining notes are on the crystal's structure and ground state.", "Without spin–orbit coupling, the gap in r²SCAN+rVV10 of a halide of Tl or Pb is typically about 10% too narrow.", "With spin–orbit coupling a gap in r²SCAN+rVV10 is usually too narrow, so it needn't be nearer the real one than the gap without."], "caution": "The crystal's structure or ground state is in some doubt; see the notes after the results.", "values": {"refractive_index_at_long_wavelengths": 2.32, "electronic_permittivity": 5.39, "refractive_index_at_589_nm": 2.52, "refractive_index_at_589_nm_by_polarisation": {"across c": 2.46, "along c": 2.65}, "birefringence_at_long_wavelengths": 0.132, "birefringence_at_589_nm": 0.184, "abbe_number": null, "onset_of_direct_absorption_at_1_per_μm_eV": 2.7, "onset_above_band_gap_eV": 0.33, "onset_of_direct_absorption_at_10_per_μm_eV": 3.14, "direct_absorption_at_589_nm_per_μm": 0, "efficiency_of_an_ideal_solar_cell_0.5_μm_thick_by_direct_absorption_percent": 8.5}, "structure": {"cell": {"a": 4.551, "c": 24.501}, "sites": [["Tl", "3a", 0, 0, 0], ["Tl", "3a", 0, 0, 0.1849], ["I", "3a", 0, 0, 0.4253], ["Cl", "3a", 0, 0, 0.5934]], "relaxed_in": "r²SCAN+rVV10", "starting_structure": "a calculated one from the Alexandria database"}, "ground_state": {"method": "r²SCAN+rVV10", "program": "dft", "energy_above_hull_meV_per_atom": 46, "magnetic_order": "none"}, "notes_on_the_results": {"notes": ["Every transition is moved up by 0.27 eV, which without the coupling would make the least direct gap 2.88 eV, as in HSE06. The coupling narrows r²SCAN's least direct gap by 0.34 eV, to 2.27 eV, which the shift makes 2.54 eV. It narrows r²SCAN's band gap by 0.35 eV, and the same change turns the 2.71 eV in HSE06 into 2.37 eV.", "Some polarisation reaches 1 per μm at 2.59 eV, and at 2.76 eV all of them do, a spread of 0.17 eV. By axis, it is first reached at 2.76 eV across c and 2.59 eV along c.", "Up to 10 eV, the mean ε₂, smoothed by 0.1 eV, has peaks of 6.9 at 4.2 eV, 7.6 at 5.8 eV and 3.9 at 8.3 eV.", "The mean index rises by 0.2235 from 656 to 486 nm, for an Abbe number of 6.8, which doesn't count, since the crystal absorbs at or near those wavelengths.", "Sunlight (AM1.5G) offers 7.9 mA/cm² above the band gap of 2.37 eV, of which a film 500 nm thick on a mirror, with no reflection at its front, absorbs 4.5 by direct transitions. With only the radiative loss of a perfect absorber with that gap, a film's efficiency would be 8.5%.", "Without the coupling, by the same functional and shift, absorption would reach 1 per μm at 3.09 eV, which is 0.38 eV above its band gap of 2.71 eV; the spread between polarisations would be 0.25 eV; the index at 589 nm would be 2.41; the Abbe number would be 10.6; a film's efficiency would be 4.0%.", "The remaining notes are on the crystal's structure and ground state.", "Another structure of this formula, one from Alexandria in space group R-3m, lies 14 meV per atom below the crystal."]}, "run_times": {"this_property": ["r²SCAN single point, 2 runs (4 atoms): 5 s (64 k-points) and 9 s (256 k-points) on 4 vCPUs (Intel Xeon).", "r²SCAN single point with band energies, 2 runs (4 atoms, 64 k-points): 6 s (bands at 9 k-points) and 10 s (bands at 48 k-points) on 4 vCPUs (Intel Xeon).", "HSE06 single point with band energies (4 atoms, 64 k-points, bands at 3 k-points): 16 s on 16 vCPUs (Intel Xeon).", "r²SCAN+SOC single point with band energies (4 atoms, 64 k-points, with a search for the band edges over many further k-points): 12 s on 16 vCPUs (Intel Xeon).", "r²SCAN+SOC single point with independent-particle optics (4 atoms, 108 k-points, 13,500-point k-mesh for the optics, 102 bands): 5.7 min on 16 vCPUs (Intel Xeon).", "r²SCAN single point with independent-particle optics (4 atoms, 108 k-points, 13,500-point k-mesh for the optics, 51 bands): 1.9 min on 16 vCPUs (Intel Xeon).", "r²SCAN single point with independent-particle optics (4 atoms, 108 k-points, 51 bands, k·p interpolation between the k-points): 25 s on 4 vCPUs (Intel Xeon).", "Together these used 2.2 vCPU-hours."]}}